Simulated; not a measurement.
{"formula": "Zr2NbPt", "space_group": "P4/mmm", "property": "plasma frequency and Fermi velocity", "method": {"name": "r²SCAN", "program": "The DFT code and BoltzTraP2 26.3.1", "known_error": "In our tests on 28 metals, its plasma frequencies missed the measured ones by 13% in the median and were mostly too high, most of all in the magnets Fe and FeSn, at 1.7 and 2.6 times the measured."}, "notes": ["BoltzTraP2 interpolated the bands from 1575 irreducible k-points. The sums over the Fermi surface are at 300 K, without spin–orbit coupling. The plasma frequency is Drude's, unscreened. All electrons are taken to have one mean free path λ, which isn't calculated. Correlations that make electrons heavier are left out."], "values": {"plasma_frequency_eV": 5.35, "rms_fermi_velocity_1e5_m_per_s": 5.31, "resistivity_times_mean_free_path_1e-16_ohm_m2": 9.48, "lowest_plasma_frequency_eV": 4.46, "highest_plasma_frequency_eV": 5.74, "resistivity_times_mean_free_path_along_best_axis_1e-16_ohm_m2": 8.25, "resistivity_times_mean_free_path_along_worst_axis_1e-16_ohm_m2": 13.5}, "structure": {"cell": {"a": 3.389, "c": 6.705}, "sites": [["Zr", "2g", 0, 0, 0.255], ["Nb", "1c", 0.5, 0.5, 0], ["Pt", "1d", 0.5, 0.5, 0.5]], "relaxed_in": "r²SCAN", "starting_structure": "a calculated one from the Alexandria database"}, "ground_state": {"method": "r²SCAN", "program": "dft", "energy_above_hull_meV_per_atom": 64, "magnetic_order": "none"}, "notes_on_the_results": {"notes": ["The plasma frequency is 5.74 eV in the ab plane and 4.46 along c, with a root mean square of 5.35. On their own k-mesh, these sums have 0.75 states per eV and atom at the Fermi level.", "The resistivity times λ is 8.25 × 10⁻¹⁶ Ω m² in the ab plane and 13.5 along c, with a harmonic mean of 9.48."]}, "run_times": {"this_property": ["r²SCAN single point with band energies, 6 runs (4 atoms, 512 k-points): from 11 s (bands at 105 k-points) to 24 s (bands at 600 k-points) on 4 vCPUs (AMD EPYC), summing to 87 s.", "r²SCAN single point with band energies (4 atoms, 512 k-points, bands at 1,575 k-points): 9 s on 16 vCPUs (AMD EPYC).", "BoltzTraP2, band interpolation and Boltzmann transport, 4 runs (4 atoms, 5 bands): from 6 s (105 irreducible k-points) to 25 s (1,575 irreducible k-points) on 4 vCPUs, summing to 46 s.", "Together these used 11 vCPU-minutes."]}}